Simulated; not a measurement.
{"formula": "MnSe2", "space_group": "R-3m", "property": "band gap", "method": {"name": "HSE06, without phonons or spin–orbit coupling", "program": "dft", "known_error": "In our tests HSE06 and r²SCAN disagreed on which magnets are half-metals, as on Co₂MnSi and Co₂FeSi, and we have no test of one spin's gap against measurement."}, "notes": ["HSE06 exaggerates a metal's splitting of the spins, and can make a half-metal of one that really has no such gap, or no moments.", "The calculation keeps the crystal's symmetry, so it could miss a gap that needs orbitals or charges to order, or atoms to pair.", "The remaining notes are on the crystal's structure and ground state.", "Without a U, r²SCAN+rVV10 can turn an insulating sulfide or selenide with moments into a metal, as r²SCAN did GaV₄S₈ in our tests, though most such metals had no gap in HSE06 either.", "r²SCAN+rVV10 can give a metal moments that are too large, or that the real one lacks, and can choose the wrong order.", "r²SCAN's large moments on Mn made several metals' volumes over 5% too large in our tests."], "structure": {"cell": {"a": 3.541, "c": 17.81}, "sites": [["Mn", "3a", 0, 0, 0], ["Se", "6c", 0, 0, 0.2545]], "relaxed_in": "r²SCAN+rVV10", "starting_structure": "a calculated one from the Alexandria database"}, "values": {"band_gap_eV": 0.0, "gap_of_one_spin_eV": 1.47}, "ground_state": {"method": "r²SCAN+rVV10", "program": "dft", "energy_above_hull_meV_per_atom": 6, "band_gap_eV": 0.0, "magnetic_order": "ferromagnetic"}, "notes_on_the_results": {"notes": ["It is a half-metal in HSE06: the minority spin has a gap of 1.47 eV, with the Fermi level about 0.3 eV above the gap's lower edge.", "In r²SCAN+rVV10 it isn't a half-metal.", "The remaining notes are on the crystal's structure and ground state.", "The crystal's relaxation began in space group P-1 with 12 atoms in the primitive cell, and ended within 0.03 Å of the higher symmetry of space group R-3m.", "The crystal lies 6 meV per atom above another structure of this formula, one built by analogy with a form of VSe₂, in space group P-3m1."]}, "run_times": {"this_property": ["HSE06 single point with band energies, 2 runs (3 atoms, 256 k-points, bands at 4 k-points, spin-polarised): 72 to 90 s each on 16 vCPUs (Intel Xeon).", "PBEsol+U single point, 6 runs (3 atoms, 32 k-points, spin-polarised): 6 to 7 s each on 4 vCPUs (Intel Xeon), summing to 38 s.", "PBEsol+U search for the lowest filling of the orbitals (3 atoms, 32 k-points, spin-polarised, light settings): 3 s on 4 vCPUs (Intel Xeon).", "Together these used 46 vCPU-minutes."]}}